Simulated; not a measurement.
{"formula": "PtAu2Bi6", "space_group": "P-31m", "property": "orbital make-up of the electronic states", "method": {"name": "r²SCAN+rVV10, with Löwdin's projections of the states", "program": "our DFT code", "known_error": "In our tests on 61 crystals, our DFT code and VASP agreed within 0.05 eV on a centre and 1 point on a share nine times in ten, but another choice of orbitals often changes a share by 10 to 60% of itself, and typically moves a centre by 0.1 eV, or by 0.3 for an early metal's d and 0.7 for a metal's p."}, "notes": ["Our DFT code projects the states on free atoms' orbitals, made orthogonal by Löwdin's method, and our own script averages over energy, so counts and shares are approximate.", "A shell's centre is the mean energy of the middle 80% of its filled states, over all its element's atoms, and its marks are the means around their 10% and 90% points. Its count includes its share of the bonds, so a formally empty shell has one too.", "Energies are from the Fermi level, and states are counted down to −12 eV, or −17 for Bi 6s and Bi 6p. A shell may have gaps between its marks, so its centre is a mean and needn't be a level. Weight in a distant band can pull a mark far out, and the centre too.", "Densities of states are of both spins, and are converged to about 5%, except beside narrow peaks and in dips. Those at the Fermi level are averaged over about 0.1 eV, so beside a steep edge they take in its tail.", "The rest of the states lies in shells that aren't named, such as most elements' outer s, or in no orbital, as between the atoms. Most metals' empty p shells aren't projected on, so their neighbours' counts and shares take in part of that weight.", "These states are calculated without spin–orbit coupling, which would split Au 5d, Bi 6p and Pt 5d."], "values": {"filled_shells": {"Pt 5d": {"electrons_per_atom": 9.0, "centre_eV": -3.34, "lower_mark_eV": -4.9, "upper_mark_eV": -1.8}, "Au 5d": {"electrons_per_atom": 9.6, "centre_eV": -5.16, "lower_mark_eV": -5.8, "upper_mark_eV": -3.9}, "Bi 6s": {"electrons_per_atom": 1.9, "centre_eV": -11.0, "lower_mark_eV": -12.5, "upper_mark_eV": -5.5}, "Bi 6p": {"electrons_per_atom": 3.2, "centre_eV": -3.01, "lower_mark_eV": -6.5, "upper_mark_eV": -0.6}}, "states_at_the_fermi_level_per_eV_per_atom": 0.45, "mean_states_per_eV_per_atom_in_ranges_from_the_fermi_level": {"−1.5 to 0 eV": 0.49, "−0.3 to 0 eV": 0.46, "0 to 0.3 eV": 0.41, "0 to 1.5 eV": 0.41}, "shares_at_the_fermi_level_percent": {"Bi 6p": 75, "Pt 5d": 7, "Bi 6s": 6, "Au 5d": 5, "the rest": 7}, "states_at_the_fermi_level_per_eV_per_atom_of_its_element": {"Pt 5d": 0.27, "Au 5d": 0.1, "Bi 6s": 0.04, "Bi 6p": 0.5}}, "structure": {"cell": {"a": 7.177, "c": 5.704}, "sites": [["Pt", "1a", 0, 0, 0], ["Au", "2d", "1/3", "2/3", 0.5], ["Bi", "6k", 0.3536, 0, 0.2109]], "relaxed_in": "r²SCAN+rVV10", "starting_structure": "a calculated one from the Alexandria database"}, "ground_state": {"method": "r²SCAN+rVV10", "program": "our DFT code", "energy_above_hull_meV_per_atom": 65, "magnetic_order": "none"}, "notes_on_the_results": {"notes": ["Within 1.5 eV of the Fermi level the density of states, per eV and atom and averaged over about 0.1 eV, is highest (0.63) at the lower end of that range. Within 1.5 eV of the Fermi level it is lowest (0.34) at +0.55 eV."]}, "run_times": {"this_property": ["Our DFT code, r²SCAN+rVV10 single point with density of states (9 atoms, 6×6×6 k-mesh, 1,452-point k-mesh for the density of states): 24 s on 16 vCPUs (AMD EPYC)."]}}